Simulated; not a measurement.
{"material": "V₃Ge on ZnTe(001)", "family": "metallic compounds on III–V and II–VI semiconductors", "design": {"semiconductor": "ZnTe", "face": "(001)", "contact": "V3Ge"}, "name": "V₃Ge on ZnTe(001)", "semiconductor": "ZnTe", "semiconductor_face": "(001)", "contact": "V3Ge", "contact_structure": "relaxed from COD 1538974", "contact_space_group": "Pm-3n", "spin": "none, so any magnetic order is left out", "terminating_element": null, "segregated_element": null, "method": "Periodic cells of alternating semiconductor and contact, each with two interfaces and its own orientation of the contact, which takes the strain. The learned potential PET-MAD chose each cell's endings and arrangement. Our DFT code then relaxed all but the semiconductor's middle in r²SCAN (PAW, 480 eV). A barrier joins r²SCAN's Fermi level to the bulk's HSE06 band edges through the electrostatic potential in that middle, with spin–orbit coupling in the valence edge. It and the interface energy are means of the cell's two interfaces. The interface energy is against the bulk semiconductor and the strained contact, whose strain energy is the learned potential's, at the chemical potentials given, which are in the middle of any range that is left free, and against the pure element for any added atoms. That with no reservoir has each cell at the potentials that favour it least, of those that the two crystals allow. A relaxation has settled once its forces are under 0.12 eV/Å and the next step promises under 0.03 eV, or once they are under 0.35 eV/Å and two steps have gained under 0.03 eV.", "check_against_measurements": {"summary": "This method failed its comparison with measurements on such contacts. Against 47 published barriers of cleanly laid contacts on III–V crystals, nearly all pure metals and two on an antimony-covered face, it was 0.30 eV off (root mean square), and 0.19 eV too low on average. The difference between two contacts on one crystal was 0.22 eV off, which is worse than the 0.17 eV of predicting none, though the difference between two semiconductors under one metal did beat that. These compounds, the ordered alloys and interface energies are unchecked. So these values are this method's, and aren't known to be a real contact's.", "properties": {}}, "notes": ["with one cell, the barrier is that of the arrangement found, and another search could give a different one", "every interface is clean and at 0 K; the search lets the outer 3 to 4 Å of each crystal mix, which for a reactive metal can take up most or all of the contact, as that may be only 11 Å thick", "the search is short and can miss the lowest arrangement, and the barriers have no image lowering or band bending", "the k-mesh is shifted to leave out the zone's centre, so states at a band's very edge aren't sampled; a negative barrier means that the Fermi level lies in the band, and its size is rough", "VASP supplied the band edges' small steps from the k-mesh to the true extrema, and the spin–orbit shift", "the comparison with measurements above has no II–VI crystal; in a separate one, electron barriers on ZnS, ZnTe and CdTe were nearly 0.4 eV too low"], "caution": "Some of these results are doubtful; see the notes after them.", "electron_barrier_eV": 1.77, "hole_barrier_eV": 0.19, "hse06_band_gap_eV": 1.96, "interface_energy_J_per_m2": 1.29, "interface_energy_with_no_reservoir_J_per_m2": 1.7, "values_are": "means over the cells", "cells_without_a_result": 0, "barrier_standard_error_eV": 0.22, "barrier_standard_error_is": "from the difference between a cell's two interfaces", "chemical_potentials_against_the_elements_eV": {"Zn": -0.57, "Te": -0.57, "V": -0.26, "Ge": -0.77}, "cells": [{"contact_face": "(100)", "contact_strains_percent": [2.1, 2.1], "area_angstrom2": 93.5, "formula": "Ge24Te46V73Zn38", "electron_barrier_eV": 1.77, "hole_barrier_eV": 0.19, "interface_energy_J_per_m2": 1.29, "rough_electron_barriers_at_the_semiconductors_upper_and_lower_faces_from_the_field_in_its_middle_eV": [1.99, 1.55], "k_mesh": [4, 4, 1], "largest_force_eV_per_angstrom": 0.077, "relaxation_settled": true, "thickest_mixed_layer_angstrom": 0.0, "contact_atoms": 97, "contact_atoms_over_3.6_angstrom_from_the_semiconductors": 68, "structure_from_the_learned_potential": {"lattice_angstrom": [[4.324, 8.647, 0.0], [-8.647, 4.324, 0.0], [-3.968, 2.352, 41.94]], "species": ["V", "V", "V", "V", "Ge", "Ge", "Ge", "Ge", "V", "V", "V", "V", "V", "V", "V", "V", "V", "Zn", "Te", "Te", "Zn", "Te", "Te", "Te", "Te", "Zn", "Zn", "Zn", "Te", "Te", "Te", "Te", "Te", "Zn", "Zn", "Zn", "Zn", "Zn", "Te", "Te", "Te", "Te", "Te", "Zn", "Zn", "Zn", "Zn", "Zn", "Te", "Te", "Te", "Te", "Te", "Zn", "Zn", "Zn", "Zn", "Zn", "Te", "Te", "Te", "Te", "Te", "Zn", "Zn", "Zn", "Zn", "Zn", "Te", "Te", "Te", "Te", "Te", "Zn", "Zn", "Zn", "Zn", "Zn", "Te", "Te", "Te", "Te", "Te", "Zn", "Zn", "Zn", "Zn", "Zn", "Te", "Te", "Te", "Te", "Te", "Zn", "Zn", "Zn", "Te", "Te", "Te", "Te", "Te", "V", "V", "V", "V", "Ge", "Ge", "V", "Ge", "Ge", "V", "V", "V", "V", "V", "V", "V", "V", "V", "V", "V", "V", "V", "V", "V", "V", "V", "V", "V", "Ge", "Ge", "Ge", "Ge", "V", "V", "V", "V", "V", "V", "V", "V", "Ge", "Ge", "Ge", "Ge", "V", "V", "V", "V", "V", "V", "V", "V", "V", "V", "V", "V", "V", "V", "V", "V", "Ge", "Ge", "Ge", "Ge", "V", "V", "V", "V", "V", "V", "V", "V", "Ge", "Ge", "Ge", "Ge", "V", "V", "V", "V"], "cartesian_positions_angstrom": [[-2.3, 9.5, -16.924], [-4.457, 5.185, -16.922], [-0.08, 3.014, -16.852], [2.05, 7.332, -16.798], [-5.586, 3.059, -16.012], [-3.433, 7.328, -15.99], [-1.197, 0.848, -15.863], [0.997, 5.155, -15.876], [-6.003, 7.368, -15.866], [-3.911, 11.707, -15.824], [-1.739, 5.144, -15.814], [-2.928, 3.028, -15.8], [-4.953, 9.508, -15.807], [-7.122, 5.188, -15.813], [-0.698, 7.292, -15.75], [0.322, 9.538, -15.71], [-4.232, 5.042, -14.633], [-2.095, 9.09, -14.349], [-0.792, 3.18, -14.206], [1.352, 7.674, -14.109], [-6.673, 3.676, -13.62], [-2.132, 6.427, -13.437], [-6.197, 6.361, -13.361], [-4.14, 2.501, -13.321], [-4.117, 10.362, -13.291], [-2.603, 2.109, -11.176], [-1.958, 6.512, -10.799], [-6.481, 6.516, -10.589], [2.14, 8.5, -10.099], [-6.505, 4.086, -10.014], [2.172, 4.603, -9.996], [-2.128, 8.867, -9.992], [-2.14, 4.224, -9.737], [4.264, 8.646, -8.494], [0.037, 8.653, -8.472], [-4.303, 8.684, -8.448], [-4.464, 4.315, -8.327], [0.184, 4.304, -8.303], [0.003, 10.778, -6.86], [-4.332, 6.518, -6.893], [-4.331, 10.836, -6.886], [0.012, 2.114, -6.874], [0.001, 6.512, -6.873], [2.162, 6.486, -5.35], [-2.162, 2.162, -5.35], [-2.162, 6.486, -5.35], [-2.162, 10.809, -5.35], [-6.486, 6.486, -5.35], [2.162, 8.647, -3.822], [-2.162, 4.324, -3.822], [-2.162, 8.647, -3.822], [-6.486, 4.324, -3.822], [-6.486, 8.647, -3.822], [-4.324, 8.647, -2.293], [0.0, 0.0, -2.293], [0.0, 4.324, -2.293], [0.0, 8.647, -2.293], [-4.324, 4.324, -2.293], [-4.324, 10.809, -0.764], [0.0, 2.162, -0.764], [0.0, 6.486, -0.764], [0.0, 10.809, -0.764], [-4.324, 6.486, -0.764], [-2.162, 6.486, 0.764], [-2.162, 10.809, 0.764], [-6.486, 6.486, 0.764], [2.162, 6.486, 0.764], [-2.162, 2.162, 0.764], [-2.162, 8.647, 2.293], [-6.486, 4.324, 2.293], [-6.486, 8.647, 2.293], [2.162, 8.647, 2.293], [-2.162, 4.324, 2.293], [0.0, 4.324, 3.822], [0.0, 8.647, 3.822], [-4.324, 4.324, 3.822], [-4.324, 8.647, 3.822], [-8.647, 4.324, 3.822], [0.0, 6.486, 5.35], [0.0, 10.809, 5.35], [-4.324, 6.486, 5.35], [-4.324, 10.809, 5.35], [0.0, 2.162, 5.35], [-6.474, 6.668, 6.813], [2.15, 6.494, 6.919], [-2.149, 2.149, 6.96], [-2.171, 6.463, 6.95], [-2.16, 10.687, 6.846], [-6.535, 4.384, 8.237], [1.938, 4.332, 8.456], [-1.976, 8.639, 8.463], [1.985, 8.628, 8.47], [-1.986, 4.302, 8.567], [-4.35, 9.017, 9.268], [-4.32, 4.052, 9.433], [-4.393, 12.665, 9.573], [-4.153, 10.713, 11.295], [-4.951, 3.194, 12.009], [-2.946, 7.406, 12.063], [-0.846, 1.163, 12.053], [1.08, 5.397, 12.065], [-2.063, 9.786, 13.136], [2.503, 7.435, 13.147], [0.228, 3.242, 13.343], [-4.078, 5.375, 13.346], [0.23, 8.619, 14.393], [-6.25, 6.466, 14.435], [-6.227, 3.759, 14.482], [-1.927, 4.298, 14.497], [-4.091, 10.788, 14.489], [2.366, 4.842, 14.503], [-4.084, 8.071, 14.518], [-1.936, 1.564, 14.512], [-1.925, 7.024, 14.528], [0.242, 0.525, 14.525], [-4.091, 2.651, 14.522], [0.238, 5.943, 14.555], [-1.928, 9.7, 15.464], [2.394, 7.542, 15.469], [0.236, 3.212, 15.522], [-4.093, 5.38, 15.525], [-5.708, 7.552, 16.792], [-1.381, 5.401, 16.822], [-3.541, 11.874, 16.805], [0.772, 9.703, 16.757], [-4.638, 9.69, 16.805], [-0.311, 7.541, 16.766], [-6.797, 5.364, 16.786], [-2.483, 3.192, 16.815], [1.322, 5.38, 16.834], [-3.012, 7.55, 16.831], [-0.851, 1.046, 16.824], [-5.182, 3.208, 16.818], [0.232, 3.211, 17.98], [-4.092, 5.372, 17.976], [2.399, 7.538, 17.965], [-1.929, 9.703, 17.966], [-6.23, 9.148, 19.136], [-1.915, 6.992, 19.142], [-8.394, 4.819, 19.131], [-4.082, 2.666, 19.141], [-6.25, 6.451, 19.133], [-1.935, 4.294, 19.138], [-4.09, 10.777, 19.147], [0.231, 8.619, 19.119], [0.215, 5.928, 19.134], [-4.103, 8.084, 19.146], [-1.95, 1.598, 19.128], [-6.263, 3.756, 19.145], [0.232, 3.212, 20.3], [-4.094, 5.373, 20.312], [2.389, 7.537, 20.294], [-1.925, 9.699, 20.311], [-5.7, 7.545, 21.48], [-1.38, 5.398, 21.463], [-3.544, 11.86, 21.502], [0.767, 9.716, 21.469], [-4.626, 9.688, 21.5], [-0.318, 7.532, 21.469], [-6.8, 5.356, 21.479], [-2.486, 3.198, 21.466], [1.326, 5.38, 21.447], [-3.012, 7.542, 21.48], [-0.854, 1.038, 21.441], [-5.182, 3.212, 21.495], [0.246, 3.203, 22.592], [-4.085, 5.372, 22.683], [2.409, 7.527, 22.684], [-1.936, 9.703, 22.706], [-6.214, 9.13, 23.761], [-1.904, 6.99, 23.784], [-8.389, 4.794, 23.743], [-4.073, 2.669, 23.816], [-6.237, 6.428, 23.821], [-1.934, 4.296, 23.794], [-4.072, 10.755, 23.883], [0.218, 8.628, 23.814], [0.201, 5.946, 23.719], [-4.098, 8.072, 23.82], [-1.979, 1.61, 23.724], [-6.277, 3.748, 23.85]]}, "structure_relaxed_in_r2scan": {"lattice_angstrom": [[4.324, 8.647, 0.0], [-8.647, 4.324, 0.0], [-3.969, 2.361, 41.95]], "species": ["V", "V", "V", "V", "Ge", "Ge", "Ge", "Ge", "V", "V", "V", "V", "V", "V", "V", "V", "V", "Zn", "Te", "Te", "Zn", "Te", "Te", "Te", "Te", "Zn", "Zn", "Zn", "Te", "Te", "Te", "Te", "Te", "Zn", "Zn", "Zn", "Zn", "Zn", "Te", "Te", "Te", "Te", "Te", "Zn", "Zn", "Zn", "Zn", "Zn", "Te", "Te", "Te", "Te", "Te", "Zn", "Zn", "Zn", "Zn", "Zn", "Te", "Te", "Te", "Te", "Te", "Zn", "Zn", "Zn", "Zn", "Zn", "Te", "Te", "Te", "Te", "Te", "Zn", "Zn", "Zn", "Zn", "Zn", "Te", "Te", "Te", "Te", "Te", "Zn", "Zn", "Zn", "Zn", "Zn", "Te", "Te", "Te", "Te", "Te", "Zn", "Zn", "Zn", "Te", "Te", "Te", "Te", "Te", "V", "V", "V", "V", "Ge", "Ge", "V", "Ge", "Ge", "V", "V", "V", "V", "V", "V", "V", "V", "V", "V", "V", "V", "V", "V", "V", "V", "V", "V", "V", "Ge", "Ge", "Ge", "Ge", "V", "V", "V", "V", "V", "V", "V", "V", "Ge", "Ge", "Ge", "Ge", "V", "V", "V", "V", "V", "V", "V", "V", "V", "V", "V", "V", "V", "V", "V", "V", "Ge", "Ge", "Ge", "Ge", "V", "V", "V", "V", "V", "V", "V", "V", "Ge", "Ge", "Ge", "Ge", "V", "V", "V", "V"], "cartesian_positions_angstrom": [[-2.3, 9.502, -16.893], [-4.442, 5.187, -16.922], [-0.058, 3.001, -16.901], [2.058, 7.334, -16.817], [-5.584, 3.069, -16.002], [-3.423, 7.331, -16.001], [-1.16, 0.826, -15.903], [1.018, 5.16, -15.904], [-5.994, 7.378, -15.894], [-3.91, 11.658, -15.833], [-1.752, 5.152, -15.838], [-2.934, 3.032, -15.814], [-4.962, 9.514, -15.814], [-7.096, 5.194, -15.834], [-0.716, 7.289, -15.765], [0.329, 9.586, -15.736], [-4.257, 5.096, -14.644], [-2.087, 9.137, -14.322], [-0.773, 3.167, -14.273], [1.348, 7.72, -14.146], [-6.679, 3.691, -13.598], [-2.136, 6.417, -13.443], [-6.216, 6.403, -13.386], [-4.107, 2.553, -13.322], [-4.146, 10.356, -13.292], [-2.608, 2.121, -11.137], [-1.969, 6.496, -10.803], [-6.496, 6.51, -10.576], [2.138, 8.493, -10.105], [-6.51, 4.079, -10.036], [2.171, 4.598, -10.004], [-2.131, 8.853, -9.994], [-2.136, 4.226, -9.711], [4.256, 8.638, -8.496], [0.034, 8.649, -8.473], [-4.304, 8.677, -8.446], [-4.476, 4.308, -8.323], [0.206, 4.303, -8.283], [-0.0, 10.774, -6.865], [-4.336, 6.512, -6.897], [-4.33, 10.829, -6.89], [0.014, 2.106, -6.88], [0.003, 6.515, -6.874], [2.162, 6.486, -5.35], [-2.162, 2.162, -5.35], [-2.162, 6.486, -5.35], [-2.162, 10.809, -5.35], [-6.486, 6.486, -5.35], [2.162, 8.647, -3.822], [-2.162, 4.324, -3.822], [-2.162, 8.647, -3.822], [-6.486, 4.324, -3.822], [-6.486, 8.647, -3.822], [-4.324, 8.647, -2.293], [0.0, 0.0, -2.293], [0.0, 4.324, -2.293], [0.0, 8.647, -2.293], [-4.324, 4.324, -2.293], [-4.324, 10.809, -0.764], [0.0, 2.162, -0.764], [0.0, 6.486, -0.764], [0.0, 10.809, -0.764], [-4.324, 6.486, -0.764], [-2.162, 6.486, 0.764], [-2.162, 10.809, 0.764], [-6.486, 6.486, 0.764], [2.162, 6.486, 0.764], [-2.162, 2.162, 0.764], [-2.162, 8.647, 2.293], [-6.486, 4.324, 2.293], [-6.486, 8.647, 2.293], [2.162, 8.647, 2.293], [-2.162, 4.324, 2.293], [0.0, 4.324, 3.822], [0.0, 8.647, 3.822], [-4.324, 4.324, 3.822], [-4.324, 8.647, 3.822], [-8.647, 4.324, 3.822], [0.0, 6.486, 5.35], [0.0, 10.809, 5.35], [-4.324, 6.486, 5.35], [-4.324, 10.809, 5.35], [0.0, 2.162, 5.35], [-6.473, 6.694, 6.787], [2.149, 6.509, 6.914], [-2.146, 2.15, 6.959], [-2.175, 6.449, 6.945], [-2.159, 10.654, 6.822], [-6.518, 4.383, 8.194], [1.925, 4.334, 8.445], [-1.972, 8.623, 8.461], [1.979, 8.637, 8.483], [-1.962, 4.299, 8.586], [-4.358, 8.996, 9.216], [-4.315, 4.093, 9.384], [-4.366, 12.625, 9.492], [-4.16, 10.719, 11.25], [-4.991, 3.211, 12.049], [-2.938, 7.413, 12.095], [-0.87, 1.164, 12.1], [1.145, 5.374, 12.102], [-2.108, 9.793, 13.129], [2.515, 7.441, 13.15], [0.235, 3.238, 13.36], [-4.087, 5.382, 13.359], [0.232, 8.627, 14.382], [-6.244, 6.47, 14.452], [-6.239, 3.79, 14.521], [-1.921, 4.3, 14.535], [-4.095, 10.792, 14.497], [2.383, 4.818, 14.538], [-4.105, 8.069, 14.547], [-1.959, 1.556, 14.543], [-1.898, 7.047, 14.55], [0.268, 0.543, 14.56], [-4.093, 2.631, 14.545], [0.237, 5.98, 14.566], [-1.942, 9.717, 15.462], [2.41, 7.541, 15.474], [0.23, 3.22, 15.56], [-4.077, 5.372, 15.555], [-5.705, 7.555, 16.793], [-1.38, 5.397, 16.836], [-3.546, 11.861, 16.808], [0.774, 9.708, 16.763], [-4.63, 9.705, 16.802], [-0.309, 7.542, 16.763], [-6.793, 5.365, 16.782], [-2.478, 3.201, 16.83], [1.324, 5.383, 16.848], [-3.011, 7.553, 16.852], [-0.846, 1.047, 16.85], [-5.179, 3.212, 16.845], [0.238, 3.216, 18.01], [-4.091, 5.379, 17.992], [2.398, 7.54, 17.985], [-1.93, 9.704, 17.976], [-6.218, 9.155, 19.137], [-1.899, 6.991, 19.142], [-8.39, 4.809, 19.141], [-4.073, 2.656, 19.148], [-6.246, 6.452, 19.13], [-1.936, 4.297, 19.149], [-4.086, 10.778, 19.143], [0.229, 8.623, 19.116], [0.211, 5.938, 19.131], [-4.11, 8.098, 19.157], [-1.959, 1.6, 19.13], [-6.279, 3.758, 19.154], [0.241, 3.21, 20.297], [-4.097, 5.378, 20.289], [2.402, 7.536, 20.282], [-1.93, 9.706, 20.292], [-5.686, 7.556, 21.478], [-1.366, 5.418, 21.467], [-3.539, 11.874, 21.494], [0.776, 9.737, 21.471], [-4.63, 9.681, 21.494], [-0.329, 7.515, 21.474], [-6.803, 5.346, 21.482], [-2.498, 3.183, 21.479], [1.333, 5.385, 21.454], [-3.01, 7.548, 21.473], [-0.856, 1.039, 21.452], [-5.183, 3.214, 21.488], [0.244, 3.206, 22.578], [-4.085, 5.38, 22.67], [2.404, 7.536, 22.659], [-1.935, 9.704, 22.707], [-6.214, 9.147, 23.779], [-1.925, 7.006, 23.763], [-8.404, 4.81, 23.764], [-4.083, 2.691, 23.795], [-6.247, 6.442, 23.793], [-1.917, 4.304, 23.775], [-4.088, 10.775, 23.859], [0.239, 8.625, 23.8], [0.228, 5.94, 23.724], [-4.083, 8.075, 23.821], [-1.958, 1.605, 23.741], [-6.27, 3.752, 23.84]]}}], "notes_on_the_results": {"notes": ["in cell 1 the two interfaces together are rich in the semiconductor's anions, as the search could choose among a face's endings and add atoms; a real contact with fewer to draw on could have another barrier", "at hole barriers under −0.01 eV the Fermi level is inside r²SCAN's own valence band, whose holes may hold the barrier up", "the search could add or remove atoms at the chemical potentials given, as if from a reservoir, and the interface energy includes what that gained; had the two crystals been their only source, with pure elements left over, the same cells would give 1.70 J/m², or less if those elements reacted in turn", "the calculated gap is 0.2 to 0.4 eV narrower than the measured one"]}, "run_times": ["structure search with the learned potential PET-MAD (181 atoms): 893 s on 16 vCPUs (Intel Xeon).", "r²SCAN relaxation in our DFT code (181 atoms): 193 s on 60 vCPUs (AMD EPYC).", "r²SCAN single point in our DFT code (181 atoms): 916 s on 60 vCPUs (AMD EPYC)."]}